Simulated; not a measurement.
{"formula": "BaCu2InS4", "space_group": "I-42m", "property": "plasma frequency and Fermi velocity", "method": {"name": "r²SCAN", "program": "The DFT code and BoltzTraP2 26.3.1", "known_error": "In our tests on 28 metals, its plasma frequencies missed the measured ones by 13% in the median and were mostly too high, most of all in the magnets Fe and FeSn, at 1.7 and 2.6 times the measured."}, "notes": ["BoltzTraP2 interpolated the bands from 114 irreducible k-points. The sums over the Fermi surface are at 300 K, without spin–orbit coupling. The plasma frequency is Drude's, unscreened. All electrons are taken to have one mean free path λ, which isn't calculated. Correlations that make electrons heavier are left out.", "These are the figures of the magnetic order that is given, and can change much with that order."], "caution": "The crystal's structure or ground state is in some doubt; see the notes after the results.", "values": {"plasma_frequency_eV": 1.72, "rms_fermi_velocity_1e5_m_per_s": 2.76, "resistivity_times_mean_free_path_1e-16_ohm_m2": 49.9, "lowest_plasma_frequency_eV": 1.05, "highest_plasma_frequency_eV": 1.98, "resistivity_times_mean_free_path_along_best_axis_1e-16_ohm_m2": 39.7, "resistivity_times_mean_free_path_along_worst_axis_1e-16_ohm_m2": 104, "spin_polarisation_of_current_percent": -34}, "structure": {"cell": {"a": 6.54, "c": 8.357}, "sites": [["Ba", "2a", 0, 0, 0], ["Cu", "4d", 0, 0.5, 0.25], ["In", "2b", 0, 0, 0.5], ["S", "8i", 0.2087, 0.2087, 0.3141]], "relaxed_in": "r²SCAN", "starting_structure": "a calculated one from the Alexandria database"}, "ground_state": {"method": "r²SCAN", "program": "dft", "energy_above_hull_meV_per_atom": 81, "magnetic_order": "ferromagnetic", "kind_of_order_is_decided_in_this_method": false}, "notes_on_the_results": {"notes": ["The plasma frequency is 1.98 eV in the ab plane and 1.05 along c, with a root mean square of 1.72.", "The resistivity times λ is 39.7 × 10⁻¹⁶ Ω m² in the ab plane and 104 along c, with a harmonic mean of 49.9.", "The mean plasma frequency is 0.99 eV for the majority spin and 1.41 eV for the minority spin, which add in squares. In these sums the two spins have 0.19 and 0.14 states per eV and atom, with root-mean-square velocities of 2.10 and 3.46 × 10⁵ m/s. With one relaxation time, the current's spin polarisation is 34%, in favour of the minority spin.", "The remaining notes are on the crystal's structure and ground state.", "The magnetic order is undecided, since the lowest states are too close to rank with confidence. DFT often gives a metal weak moments that the real one lacks, so this one's may not be real."]}, "run_times": {"this_property": ["r²SCAN single point with band energies, 3 runs (8 atoms, 8×8×8 k-mesh, spin-polarised): from 18 s (bands at 50 k-points) to 37 s (bands at 320 k-points) on 16 vCPUs (AMD EPYC), summing to 79 s.", "BoltzTraP2, band interpolation and Boltzmann transport, 2 runs (8 atoms, 4 bands): 3 s (114 irreducible k-points) and 4 s (50 irreducible k-points) on 4 vCPUs (AMD EPYC).", "Together these used 22 vCPU-minutes."]}}